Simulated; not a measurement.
{"formula": "In2Ga3P3S3", "space_group": "Pmm2", "property": "infrared spectrum", "method": {"name": "r²SCAN, from the harmonic vibrations at Γ and the Born charges", "program": "dft", "known_error": "In our tests of r²SCAN on 200 measured infrared and Raman lines of 41 crystals, half of the frequencies were within 1.6% and nine in ten within 7%, soft ones worst, but no intensity was compared with a measurement."}, "notes": ["By symmetry, the optical modes are 4A2, seen in Raman spectra alone; and 10A1 + 6B1 + 10B2, seen in both Raman and infrared spectra.", "Only a few kinds of bond are examined in naming a mode's motion, so it may also stretch others.", "The lines are at their harmonic, transverse frequencies. Stability away from Γ wasn't calculated. Intensities are areas, averaged over directions and for a mole of the formula as it's written. A relative one has the largest as 100, and is null where symmetry forbids the line. Brackets give the direction of the field that is absorbed. Only the main shares of the kinetic energy are given.", "The remaining notes are on the crystal's structure and ground state.", "The gap in r²SCAN is typically 20 to 30% too narrow, by our tests."], "caution": "Some of these results are doubtful; see the notes after them.", "structure": {"cell": {"a": 3.898, "b": 11.933, "c": 5.485}, "sites": [["In", "2g", 0, 0.3367, 0], ["Ga", "1a", 0, 0, 0.0151], ["Ga", "2h", 0.5, 0.1587, 0.5104], ["P", "1c", 0.5, 0, 0.7684], ["P", "2g", 0, 0.1603, 0.2655], ["S", "1b", 0, 0.5, 0.2535], ["S", "2h", 0.5, 0.3288, 0.7096]], "relaxed_in": "r²SCAN", "starting_structure": "a calculated one, made by putting other elements into a structure from the Materials Project or the Crystallography Open Database and relaxing it with the learned potential PET-OMat"}, "values": {"infrared_active_lines": 26, "strongest_line_cm-1": 319, "its_intensity_km_per_mol": 676, "total_intensity_km_per_mol": 3613, "highest_polar_longitudinal_frequency_cm-1": 395, "lines": [{"frequency_cm-1": 33, "symmetry": "B1 (∥ a)", "relative_intensity": 7, "raman_active": true, "kinetic_energy": "S 93%"}, {"frequency_cm-1": 45, "symmetry": "A2", "relative_intensity": null, "raman_active": true, "kinetic_energy": "In 73%"}, {"frequency_cm-1": 63, "symmetry": "B2 (∥ b)", "relative_intensity": 0, "raman_active": true, "kinetic_energy": "In 66%, S 17%"}, {"frequency_cm-1": 70, "symmetry": "B1 (∥ a)", "relative_intensity": 0, "raman_active": true, "kinetic_energy": "In 42%, Ga 37%"}, {"frequency_cm-1": 92, "symmetry": "B2 (∥ b)", "relative_intensity": 3, "raman_active": true, "kinetic_energy": "Ga 40%, In 36%, S 17%"}, {"frequency_cm-1": 94, "symmetry": "A2", "relative_intensity": null, "raman_active": true, "kinetic_energy": "Ga 66%, P 20%"}, {"frequency_cm-1": 98, "symmetry": "A1 (∥ c)", "relative_intensity": 0, "raman_active": true, "kinetic_energy": "Ga 40%, In 35%"}, {"frequency_cm-1": 106, "symmetry": "B1 (∥ a)", "relative_intensity": 0, "raman_active": true, "kinetic_energy": "Ga 80%, P 19%"}, {"frequency_cm-1": 110, "symmetry": "A1 (∥ c)", "relative_intensity": 1, "raman_active": true, "kinetic_energy": "In 60%, S 18%"}, {"frequency_cm-1": 132, "symmetry": "B2 (∥ b)", "relative_intensity": 1, "raman_active": true, "kinetic_energy": "Ga 71%"}, {"frequency_cm-1": 133, "symmetry": "A1 (∥ c)", "relative_intensity": 3, "raman_active": true, "kinetic_energy": "Ga 56%, S 26%, In 17%"}, {"frequency_cm-1": 169, "symmetry": "B2 (∥ b)", "relative_intensity": 0, "raman_active": true, "kinetic_energy": "Ga 64%, S 17%"}, {"frequency_cm-1": 225, "symmetry": "A1 (∥ c)", "relative_intensity": 2, "raman_active": true, "kinetic_energy": "Ga 74%, S 17%"}, {"frequency_cm-1": 241, "symmetry": "B2 (∥ b)", "relative_intensity": 6, "raman_active": true, "kinetic_energy": "S 64%, Ga 19%, In 16%"}, {"frequency_cm-1": 242, "symmetry": "A1 (∥ c)", "relative_intensity": 11, "raman_active": true, "kinetic_energy": "S 55%, Ga 28%"}, {"frequency_cm-1": 272, "symmetry": "A2", "relative_intensity": null, "raman_active": true, "kinetic_energy": "S 85%"}, {"frequency_cm-1": 272, "symmetry": "B1 (∥ a)", "relative_intensity": 80, "raman_active": true, "kinetic_energy": "S 85%"}, {"frequency_cm-1": 312, "symmetry": "A1 (∥ c)", "relative_intensity": 41, "raman_active": true, "kinetic_energy": "S 67%, In 27%"}, {"frequency_cm-1": 319, "symmetry": "B2 (∥ b)", "relative_intensity": 100, "raman_active": true, "kinetic_energy": "S 59%, P 23%", "motion": "stretches Ga–S"}, {"frequency_cm-1": 328, "symmetry": "B2 (∥ b)", "relative_intensity": 8, "raman_active": true, "kinetic_energy": "P 77%", "motion": "stretches Ga–P"}, {"frequency_cm-1": 336, "symmetry": "A1 (∥ c)", "relative_intensity": 86, "raman_active": true, "kinetic_energy": "S 49%, P 33%, Ga 17%"}, {"frequency_cm-1": 349, "symmetry": "A1 (∥ c)", "relative_intensity": 4, "raman_active": true, "kinetic_energy": "P 54%, S 29%"}, {"frequency_cm-1": 350, "symmetry": "A2", "relative_intensity": null, "raman_active": true, "kinetic_energy": "P 76%, Ga 24%", "motion": "stretches Ga–P"}, {"frequency_cm-1": 351, "symmetry": "B1 (∥ a)", "relative_intensity": 76, "raman_active": true, "kinetic_energy": "P 72%, Ga 28%", "motion": "stretches Ga–P"}, {"frequency_cm-1": 353, "symmetry": "B1 (∥ a)", "relative_intensity": 18, "raman_active": true, "kinetic_energy": "P 79%, Ga 21%", "motion": "stretches Ga–P"}, {"frequency_cm-1": 358, "symmetry": "A1 (∥ c)", "relative_intensity": 8, "raman_active": true, "kinetic_energy": "P 85%", "motion": "stretches Ga–P"}, {"frequency_cm-1": 358, "symmetry": "B2 (∥ b)", "relative_intensity": 60, "raman_active": true, "kinetic_energy": "S 42%, P 41%", "motion": "stretches Ga–P"}, {"frequency_cm-1": 375, "symmetry": "B2 (∥ b)", "relative_intensity": 5, "raman_active": true, "kinetic_energy": "P 81%, Ga 17%", "motion": "stretches Ga–P"}, {"frequency_cm-1": 381, "symmetry": "A1 (∥ c)", "relative_intensity": 8, "raman_active": true, "kinetic_energy": "P 79%", "motion": "stretches Ga–P"}, {"frequency_cm-1": 387, "symmetry": "B2 (∥ b)", "relative_intensity": 5, "raman_active": true, "kinetic_energy": "S 55%, P 26%"}]}, "ground_state": {"method": "r²SCAN", "program": "dft", "energy_above_hull_meV_per_atom": 32, "magnetic_order": "none"}, "notes_on_the_results": {"notes": ["The second strongest line, at 336 cm⁻¹, is 86% as strong as the strongest, so a small error could make them change places.", "The Born charges, as means over directions and each element's atoms, are 2.93 for In, 2.16 for Ga, −2.00 for P and −2.10 for S. A line's dipole needn't follow from the mean Born charges, since their principal values run from −2.21 to −1.51 for P and from −3.52 to −0.99 for S."]}, "run_times": {"this_property": ["r²SCAN DFPT Γ-point phonons, permittivity and Born charges with their ground state (11 atoms, 64 k-points, 216-point k-mesh for the density and further k-points of its own for the field's response): 1.7 min on 16 vCPUs (Intel Xeon).", "r²SCAN DFPT Γ-point phonons with their ground state (11 atoms, 240 k-points): 2.2 min on 16 vCPUs (Intel Xeon).", "Together these used 62 vCPU-minutes."]}}